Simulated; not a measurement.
{"formula": "NbTe3", "space_group": "P2_1/m", "property": "band gap", "method": {"name": "HSE06, without phonons or spin–orbit coupling, but for the values that name the coupling", "program": "dft", "known_error": "In our tests HSE06 closed several narrow gaps, of up to 0.3 eV, and an optical one of 0.75 eV. A zero can also be false where the real crystal has a lower symmetry."}, "notes": ["The calculation keeps the crystal's symmetry, so it could miss a gap that needs orbitals or charges to order, or atoms to pair."], "structure": {"cell": {"a": 5.911, "b": 3.708, "c": 10.08, "beta": 97.9}, "sites": [["Nb", "2e", 0.2087, 0.25, 0.3311], ["Te", "2e", 0.072, 0.25, 0.8322], ["Te", "2e", 0.5876, 0.25, 0.8332], ["Te", "2e", 0.7392, 0.25, 0.4522]], "relaxed_in": "r²SCAN+rVV10", "starting_structure": "a calculated one from the Alexandria database"}, "values": {"band_gap_eV": 0.0, "band_gap_with_spin_orbit_eV": 0.0}, "ground_state": {"method": "r²SCAN+rVV10", "program": "dft", "energy_above_hull_meV_per_atom": 57, "band_gap_eV": 0.0, "band_gap_with_spin_orbit_eV": 0.0, "magnetic_order": "none"}, "notes_on_the_results": {"notes": ["When HSE06 is made self-consistent with spin–orbit coupling, there is still no gap.", "The remaining notes are on the crystal's structure and ground state.", "Another structure of this formula, one built by analogy with a form of NbSe₃, in space group P2_1/m too but with its atoms arranged differently, lies 42 meV per atom below the crystal."]}, "run_times": {"this_property": ["HSE06 single point with band energies (8 atoms, 72 k-points, bands at 11 k-points): 32 s on 16 vCPUs (AMD EPYC).", "HSE06 single point (8 atoms, 72 k-points): 17 s on 16 vCPUs (AMD EPYC).", "r²SCAN+SOC single point with band energies (8 atoms, 140 k-points, with a search for the band edges over many further k-points): 31 s on 16 vCPUs (AMD EPYC).", "HSE06+SOC single point with band energies (8 atoms, 72 k-points, bands at 3 k-points): 2.4 min on 32 vCPUs (AMD EPYC).", "r²SCAN single point (8 atoms, 48 k-points): 7 s on 4 vCPUs (AMD EPYC).", "r²SCAN single point (8 atoms, 392 k-points): 8 s on 16 vCPUs (AMD EPYC).", "r²SCAN single point with band energies (8 atoms, 210 k-points, bands at 291 k-points): 13 s on 16 vCPUs (AMD EPYC).", "Together these used 1.8 vCPU-hours."]}}